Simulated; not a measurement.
{"formula": "SrNiSi", "space_group": "P2_1/c", "property": "electric field gradients and quadrupole couplings", "method": {"name": "r²SCAN", "program": "our DFT code", "known_error": "In our tests on 74 crystals, 83 quadrupole couplings of various elements lay typically 10% from the measured ones, and within 25% four times in five, though small ones can be far off."}, "notes": ["The gradients are for atoms at rest. Vzz is the tensor's principal value of largest size. A coupling is the size of eQVzz/h, for the isotope's tabulated quadrupole moment Q (Stone, IAEA, INDC(NDS)-0833, 2021).", "The gradient at Ni is less sure than the known error says. In our repeats of gradients over 0.3 × 10²¹ V/m² that passed our other checks, our DFT code's and VASP's sizes differed by over a quarter at 17 of 48 sites of Ni and 12 of 44 of Ir, against 4% of all others."], "caution": "Some of these results are doubtful; see the notes after them.", "values": {"sites": {"Sr": {"Vzz_1e21_V_per_m2": -2.94, "asymmetry": 0.14, "isotope": "87Sr", "quadrupole_coupling_size_MHz": 21.7, "highest_NQR_line_MHz": 3.6}, "Ni": {"Vzz_1e21_V_per_m2": -2.25, "asymmetry": 0.55, "Vzz_axis": "at 14° to its shortest bond (to Si)", "isotope": "61Ni", "quadrupole_coupling_size_MHz": 8.83, "highest_NQR_line_MHz": 4.63}, "Si": {"Vzz_1e21_V_per_m2": -4.36, "asymmetry": 0.77}}}, "structure": {"cell": {"a": 6.28, "b": 6.361, "c": 7.441, "beta": 120.48}, "sites": [["Sr", "4e", 0.1873, 0.1336, 0.3843], ["Ni", "4e", 0.3933, 0.6007, 0.3297], ["Si", "4e", 0.3231, 0.6543, 0.5941]], "relaxed_in": "r²SCAN", "starting_structure": "a calculated one from the Alexandria database"}, "ground_state": {"method": "r²SCAN", "program": "our DFT code", "energy_above_hull_meV_per_atom": 0, "magnetic_order": "none"}, "notes_on_the_results": {"notes": ["By Löwdin's projections, Ni's d orbitals hold 8.90 electrons, and dxy + dx²−y² − (dxz + dyz)/2 − dz² is +0.13, with z along the axis of Vzz. These counts move charge from anions to cations, so they compare only between sites with like neighbours, and to about 0.03 electron. A positive imbalance makes Vzz more positive, but uneven p orbitals, which aren't counted, often outweigh it.", "At Sr and Si, a coarser mesh of k-points may change the gradient by up to a quarter, or by 0.04 × 10²¹ V/m² where it is small."]}, "run_times": {"this_property": ["Our DFT code, r²SCAN single point with electric field gradients, 2 runs (12 atoms): 15 s (336 k-points) and 20 s (700 k-points) on 16 vCPUs (AMD EPYC).", "Our DFT code, r²SCAN single point (12 atoms, 336 k-points): 18 s on 16 vCPUs (AMD EPYC).", "Together these used 14 vCPU-minutes."]}}